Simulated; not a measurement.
{"material": "YAg on Si(110)", "family": "metallic compounds on silicon and germanium", "design": {"semiconductor": "Si", "face": "(110)", "contact": "YAg"}, "name": "YAg on Si(110)", "semiconductor": "Si", "semiconductor_face": "(110)", "contact": "YAg", "contact_structure": "relaxed from COD 1509564", "contact_space_group": "Pm-3m", "spin": "none, so any magnetic order is left out", "terminating_element": null, "segregated_element": null, "method": "Periodic cells of alternating semiconductor and contact, each with two interfaces and its own orientation of the contact, which takes the strain. The learned potential PET-MAD chose each cell's endings and arrangement. Our DFT code then relaxed all but the semiconductor's middle in r²SCAN (PAW, 480 eV). A barrier joins r²SCAN's Fermi level to the bulk's HSE06 band edges through the electrostatic potential in that middle, with spin–orbit coupling in the valence edge. It and the interface energy are means of the cell's two interfaces. The interface energy is against the bulk semiconductor and the strained contact, whose strain energy is the learned potential's, at the chemical potentials given, which are in the middle of any range that is left free, and against the pure element for any added atoms. That with no reservoir has each cell at the potentials that favour it least, of those that the two crystals allow. A relaxation has settled once its forces are under 0.12 eV/Å and the next step promises under 0.03 eV, or once they are under 0.35 eV/Å and two steps have gained under 0.03 eV.", "check_against_measurements": {"summary": "This method failed its comparison with measurements on such contacts. Against published barriers of 12 compound contacts on Si and Ge, half of them sputtered nitrides and most with one reading, it was 0.30 eV off (root mean square). The difference between two contacts was 0.36 eV off, which is worse than the 0.26 eV of predicting none, and had the right sign in only 7 of 18 pairs that differ by 0.2 eV or more. Three of the nitrides, including the worst miss, had an amorphous layer at the interface, which the calculation lacks, but it fails without them too. SiGe and interface energies are unchecked. So these values are this method's, and aren't known to be a real contact's.", "properties": {}}, "notes": ["every interface is clean and at 0 K; the search lets the outer 3 to 4 Å of each crystal mix, which for a reactive metal can take up most or all of the contact, as that may be only 11 Å thick", "the search is short and can miss the lowest arrangement, and the barriers have no image lowering or band bending", "the k-mesh is shifted to leave out the zone's centre, so states at a band's very edge aren't sampled; a negative barrier means that the Fermi level lies in the band, and its size is rough", "VASP supplied the band edges' small steps from the k-mesh to the true extrema, and the spin–orbit shift"], "caution": "Some of these results are doubtful; see the notes after them.", "electron_barrier_eV": 0.19, "hole_barrier_eV": 0.93, "hse06_band_gap_eV": 1.12, "interface_energy_J_per_m2": -1.09, "interface_energy_with_no_reservoir_J_per_m2": -0.56, "values_are": "means over the cells", "cells_without_a_result": 0, "barrier_standard_error_eV": 0.14, "barrier_standard_error_is": "from the 0.14 eV by which such a contact's cells usually scatter", "chemical_potentials_against_the_elements_eV": {"Si": 0.0, "Y": -0.34, "Ag": -0.34}, "cells": [{"contact_face": "(110)", "contact_strains_percent": [6.1, 6.1], "area_angstrom2": 41.8, "formula": "Ag8Si54Y16", "electron_barrier_eV": 0.19, "hole_barrier_eV": 0.93, "interface_energy_J_per_m2": -1.09, "rough_electron_barriers_at_the_semiconductors_upper_and_lower_faces_from_the_field_in_its_middle_eV": [0.24, 0.13], "k_mesh": [4, 4, 1], "largest_force_eV_per_angstrom": 0.063, "relaxation_settled": true, "thickest_mixed_layer_angstrom": 2.9, "contact_atoms": 24, "contact_atoms_over_3.6_angstrom_from_the_semiconductors": 8, "structure_from_the_learned_potential": {"lattice_angstrom": [[3.846, 5.44, 0.0], [-3.846, 5.44, 0.0], [-0.032, -0.5, 40.096]], "species": ["Ag", "Ag", "Y", "Y", "Si", "Si", "Si", "Si", "Y", "Y", "Y", "Y", "Si", "Si", "Si", "Si", "Si", "Si", "Si", "Si", "Si", "Si", "Si", "Si", "Si", "Si", "Si", "Si", "Si", "Si", "Si", "Si", "Si", "Si", "Si", "Si", "Si", "Si", "Si", "Si", "Si", "Si", "Si", "Si", "Si", "Si", "Si", "Si", "Si", "Si", "Si", "Si", "Si", "Si", "Si", "Si", "Si", "Si", "Si", "Si", "Y", "Y", "Y", "Y", "Si", "Si", "Y", "Y", "Ag", "Ag", "Y", "Ag", "Y", "Ag", "Y", "Ag", "Y", "Ag"], "cartesian_positions_angstrom": [[0.02, 5.596, -15.858], [0.021, 0.156, -15.858], [1.941, 2.752, -15.832], [-1.905, 2.752, -15.832], [0.016, 7.171, -13.751], [0.016, 1.731, -13.751], [1.941, 2.974, -13.009], [-1.905, 2.974, -13.009], [1.942, 5.612, -12.214], [-1.905, 5.612, -12.214], [0.016, 2.757, -10.824], [0.016, 8.197, -10.824], [0.02, -0.08, -9.743], [0.02, 5.36, -9.743], [1.943, 6.632, -9.401], [-1.904, 6.632, -9.401], [0.009, 9.527, -7.734], [0.01, 4.088, -7.734], [-1.914, 2.726, -7.661], [1.932, 2.726, -7.661], [-1.918, 6.796, -5.755], [1.928, 6.795, -5.755], [-3.842, 5.439, -5.786], [0.004, 5.439, -5.786], [0.0, 9.519, -3.846], [0.0, 4.08, -3.846], [1.923, 2.72, -3.846], [-1.923, 2.72, -3.846], [-1.923, 6.8, -1.923], [1.923, 6.8, -1.923], [-3.846, 5.44, -1.923], [0.0, 5.44, -1.923], [0.0, 9.519, 0.0], [0.0, 4.08, 0.0], [-1.923, 8.159, 0.0], [-1.923, 2.72, 0.0], [-1.923, 6.8, 1.923], [1.923, 6.8, 1.923], [-3.846, 5.44, 1.923], [0.0, 5.44, 1.923], [0.0, 9.519, 3.846], [0.0, 4.08, 3.846], [-1.923, 8.159, 3.846], [-1.923, 2.72, 3.846], [-1.928, 6.798, 5.779], [1.92, 6.799, 5.778], [-3.851, 5.442, 5.759], [-0.004, 5.442, 5.76], [-0.006, 9.516, 7.672], [-0.007, 4.075, 7.672], [-1.93, 8.16, 7.714], [-1.932, 2.719, 7.714], [-0.01, 5.438, 9.585], [-0.011, 10.878, 9.586], [-1.934, 6.799, 9.655], [1.913, 6.799, 9.656], [-0.012, 3.927, 11.345], [-0.012, 9.366, 11.346], [-1.934, 8.079, 11.664], [1.913, 8.08, 11.665], [-1.938, 5.48, 12.833], [1.909, 5.48, 12.833], [-0.016, 2.84, 14.127], [-0.016, 8.28, 14.127], [-0.011, 5.574, 14.919], [-0.011, 0.134, 14.919], [1.913, 4.794, 16.836], [-1.934, 4.794, 16.836], [-0.009, 1.88, 17.044], [-0.009, 7.32, 17.044], [1.913, 7.642, 19.396], [-0.008, 5.084, 19.347], [-1.934, 7.642, 19.396], [-0.009, 10.524, 19.347], [1.911, 4.883, 21.807], [-0.011, 2.049, 21.829], [-1.935, 4.883, 21.807], [-0.011, 7.488, 21.829]]}, "structure_relaxed_in_r2scan": {"lattice_angstrom": [[3.846, 5.44, 0.0], [-3.846, 5.44, 0.0], [-0.028, -0.519, 40.097]], "species": ["Ag", "Ag", "Y", "Y", "Si", "Si", "Si", "Si", "Y", "Y", "Y", "Y", "Si", "Si", "Si", "Si", "Si", "Si", "Si", "Si", "Si", "Si", "Si", "Si", "Si", "Si", "Si", "Si", "Si", "Si", "Si", "Si", "Si", "Si", "Si", "Si", "Si", "Si", "Si", "Si", "Si", "Si", "Si", "Si", "Si", "Si", "Si", "Si", "Si", "Si", "Si", "Si", "Si", "Si", "Si", "Si", "Si", "Si", "Si", "Si", "Y", "Y", "Y", "Y", "Si", "Si", "Y", "Y", "Ag", "Ag", "Y", "Ag", "Y", "Ag", "Y", "Ag", "Y", "Ag"], "cartesian_positions_angstrom": [[0.015, 5.636, -15.828], [0.016, 0.196, -15.828], [1.937, 2.793, -15.822], [-1.909, 2.793, -15.822], [0.012, 7.222, -13.752], [0.012, 1.782, -13.752], [1.935, 2.994, -13.012], [-1.911, 2.994, -13.012], [1.934, 5.642, -12.245], [-1.912, 5.642, -12.245], [0.01, 2.767, -10.802], [0.01, 8.206, -10.802], [0.009, -0.093, -9.727], [0.009, 5.346, -9.727], [1.932, 6.62, -9.41], [-1.914, 6.62, -9.41], [0.005, 9.517, -7.718], [0.005, 4.077, -7.718], [-1.918, 2.714, -7.66], [1.928, 2.714, -7.66], [-1.921, 6.789, -5.749], [1.925, 6.789, -5.749], [-3.844, 5.433, -5.778], [0.002, 5.433, -5.778], [0.0, 9.519, -3.846], [0.0, 4.08, -3.846], [1.923, 2.72, -3.846], [-1.923, 2.72, -3.846], [-1.923, 6.8, -1.923], [1.923, 6.8, -1.923], [-3.846, 5.44, -1.923], [0.0, 5.44, -1.923], [0.0, 9.519, 0.0], [0.0, 4.08, 0.0], [-1.923, 8.159, 0.0], [-1.923, 2.72, 0.0], [-1.923, 6.8, 1.923], [1.923, 6.8, 1.923], [-3.846, 5.44, 1.923], [0.0, 5.44, 1.923], [0.0, 9.519, 3.846], [0.0, 4.08, 3.846], [-1.923, 8.159, 3.846], [-1.923, 2.72, 3.846], [-1.927, 6.804, 5.78], [1.92, 6.804, 5.78], [-3.85, 5.439, 5.76], [-0.004, 5.439, 5.761], [-0.006, 9.517, 7.67], [-0.007, 4.076, 7.67], [-1.929, 8.158, 7.714], [-1.93, 2.717, 7.713], [-0.009, 5.44, 9.585], [-0.009, 10.88, 9.586], [-1.932, 6.806, 9.658], [1.914, 6.806, 9.658], [-0.011, 3.93, 11.354], [-0.011, 9.369, 11.354], [-1.934, 8.095, 11.657], [1.912, 8.095, 11.658], [-1.935, 5.504, 12.837], [1.912, 5.504, 12.837], [-0.012, 2.862, 14.132], [-0.012, 8.302, 14.132], [-0.012, 5.555, 14.898], [-0.012, 0.115, 14.898], [1.912, 4.811, 16.807], [-1.935, 4.811, 16.807], [-0.011, 1.852, 17.025], [-0.011, 7.292, 17.025], [1.912, 7.628, 19.365], [-0.012, 5.132, 19.373], [-1.935, 7.628, 19.365], [-0.012, 10.571, 19.373], [1.911, 4.896, 21.826], [-0.012, 2.02, 21.76], [-1.935, 4.896, 21.826], [-0.012, 7.46, 21.76]]}}], "notes_on_the_results": {"notes": ["in its cell the two crystals have mixed, so the interface isn't abrupt: the barrier there is that of the mixed layer found, and not of the contact's own crystal and face, and the interface energy includes the heat of that reaction, as far as this thin cell and short search let it go", "the search could add or remove atoms at the chemical potentials given, as if from a reservoir, and the interface energy includes what that gained; had the two crystals been their only source, with pure elements left over, the same cells would give −0.56 J/m², or less if those elements reacted in turn"]}, "run_times": ["structure search with the learned potential PET-MAD, 5 runs (78 to 164 atoms): 382 to 779 s each on 16 vCPUs (AMD EPYC, Intel Xeon).", "r²SCAN relaxation in our DFT code (78 atoms): 31 s on 16 vCPUs (AMD EPYC).", "r²SCAN single point in our DFT code (78 atoms): 117 s on 16 vCPUs (AMD EPYC)."]}